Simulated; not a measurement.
{"formula": "SrZnPF", "space_group": "P4/nmm", "property": "point defect", "of": {"defect": "P vacancy"}, "method": {"name": "r²SCAN supercell at one k-point, searched from several starting structures in PBEsol, corrected for its size, and set against HSE06's band edges", "program": "VASP 6.6.1, with our DFT code for the band edges and the permittivity, and pydefect 0.10.1 for the correction", "known_error": "Seven anion vacancies' levels were 0.6 eV from measured ones on average; formation energies were 0.5 eV off for Schottky and Frenkel pairs, nearly all in halides, and a like calculation of neutral oxygen vacancies was 0.8 eV off."}, "notes": ["Charges from +3 to +1 were calculated, in a supercell of 64 atoms whose images lie 11.4 Å apart. There, at one mean-value k-point, away from Γ, VASP relaxed six defect structures with PBEsol, and then, with r²SCAN, the best at each charge that the defect held. A relaxation stops, often at its first step in the second functional, once it is predicted to gain under 4 meV more in the first or 8 meV in the second, and that gain is counted. One that runs out of steps may have up to 50 meV left. The size correction (after Kumagai and Oba) uses a static permittivity of 12.1 to 16.5 by axis.", "F₂ is taken as no richer than at 1000 K and 1 bar, and all else is at 0 K.", "The remaining notes are on the crystal's structure and ground state.", "The gap in r²SCAN is typically 20 to 30% too narrow, by our tests."], "caution": "Some of these results are doubtful; see the notes after them.", "structure": {"origin_choice": 2, "cell": {"a": 4.013, "c": 9.014}, "sites": [["Sr", "2c", 0.25, 0.25, 0.3412], ["Zn", "2a", 0.75, 0.25, 0], ["P", "2c", 0.25, 0.25, 0.8392], ["F", "2b", 0.75, 0.25, 0.5]], "relaxed_in": "r²SCAN", "starting_structure": "a measured one from the Crystallography Open Database"}, "values": {"host_band_gap_eV": 1.71, "stable_charges": null, "transition_levels": [{"charges": "+1/0", "above_valence_band_eV": null, "below_conduction_band_eV": null}], "formation_energy_with_fermi_level_at_valence_band_top_eV": {"+3": 0.97, "+2": 0.47, "+1": 0.09, "0": 1.78}, "formation_energy_with_fermi_level_in_mid_gap_eV": 0.95, "growth_for_these_energies": {"favours_the_defect": "most", "chemical_potentials_from_elements_at_0_K_eV": {"P": -1.28}, "in_equilibrium_with": ["solid SrF₂ from the Materials Project", "solid Sr₄Zn₅₁ from the Materials Project", "solid Sr₂ZnP₂ from Alexandria"]}, "opposite_growth": {"chemical_potentials_from_elements_at_0_K_eV": {"P": -0.17}, "in_equilibrium_with": ["solid SrF₂ from the Materials Project", "solid SrP₃ from the Materials Project", "solid ZnP₂ from the Materials Project"], "adds_to_formation_energy_eV": 1.11}}, "ground_state": {"method": "r²SCAN", "program": "our DFT code", "energy_above_hull_meV_per_atom": 0, "magnetic_order": "none"}, "notes_on_the_results": {"notes": ["Aligned by the mean electrostatic potential, HSE06's valence-band top lies 0.29 eV below r²SCAN's, and its conduction-band bottom 0.23 eV above r²SCAN's, whose gap is 1.19 eV with the supercell's settings. Unless it is said below, a deep level stays put while those edges move, so its depth changes by that edge's shift.", "The level (+1/0) is shallow: no supercell had that charge, and a hydrogen-like model with a calculated band mass of 0.27 free-electron masses binds it by roughly 0.016 eV.", "At a charge of +1, its 4 nearest Zn (at first 2.48 Å away) move about 0.1 Å inwards.", "No run was made at a charge of 0, so a deeper state there isn't ruled out. No run was made at a negative charge, since the search stops where PBEsol shows no level of the defect's own for more electrons, so such a state isn't ruled out.", "A separate search, for the crystal's doping limits, found this defect lower, with a formation energy at the valence-band top of 3.25 eV at a charge of −1. So which charges are stable isn't settled, nor is any level or energy that this undercuts.", "These numbers aren't settled, and are only for information. The charges that came out stable are +1 and 0. Counted from the valence-band top, the runs put the level (+1/0) at 1.70 eV.", "At a charge of +3 and +2, where it isn't stable, the last carriers may be the band's own, which only so small a cell holds near the defect."]}, "run_times": {"this_property": ["Our DFT code, r²SCAN single point (8 atoms, 64 k-points): 5 s on 4 vCPUs (AMD EPYC).", "Our DFT code, HSE06 single point (8 atoms, 147 k-points): 21 s on 16 vCPUs (AMD EPYC).", "Our DFT code, r²SCAN single point with band energies (8 atoms, 128 k-points, bands at 4 k-points): 7 s on 4 vCPUs (AMD EPYC).", "Our DFT code, r²SCAN DFPT Γ-point phonons, permittivity and Born charges with their ground state (8 atoms, 144 k-points, 1,152-point k-mesh for the density and further k-points of its own for the field's response): 47 s on 16 vCPUs (AMD EPYC).", "pydefect, finite-size charge corrections, 9 runs: 2 to 4 s each on 4 vCPUs (AMD EPYC), summing to 24 s.", "Its runs, timed or not, include those on the perfect crystal, and any on an element, but not those behind its hull of competing phases."]}}